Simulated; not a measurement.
{"formula": "Ag2CdSnSe2S2", "space_group": "C2", "property": "Raman spectrum", "method": {"name": "harmonic modes at Γ, from force constants by displacements in r²SCAN+rVV10, and Born charges and Raman tensors by perturbation theory in r²SCAN, with Placzek's formula for a powder's areas at 532 nm and 300 K, off resonance", "program": "The DFT code, with our own scripts for the modes, their symmetries and their areas", "known_error": "In our tests on 40 insulators, half of 110 measured Raman lines were met within 1.4%, and nine in ten within 7%."}, "notes": ["Strongest means of largest area. Widths aren't calculated, and a narrow line may stand taller.", "Only a few kinds of bond are examined in naming a mode's motion, so it may also stretch others.", "Stability away from Γ wasn't calculated.", "The values leave out spin–orbit coupling.", "The remaining notes are on the crystal's structure and ground state.", "r²SCAN+rVV10 puts Cu's and Ag's filled d levels too high, so such a compound's gap is typically 0.6 to 1.1 eV too narrow, and can close."], "caution": "Some of these results are doubtful; see the notes after them.", "values": {"lines_allowed_by_symmetry": 21, "strongest_line_cm-1": null, "strongest_line_percent_of_area": null, "strongest_line_efficiency_1e-9_per_cm_per_sr": null, "total_efficiency_1e-9_per_cm_per_sr": null, "lines": [{"frequency_cm-1": 26, "symmetry": "A", "area_percent_of_strongest": null, "kinetic_energy_and_motion": "Ag 52%, Cd 21%, Se 17%"}, {"frequency_cm-1": 26, "symmetry": "B", "area_percent_of_strongest": null, "kinetic_energy_and_motion": "Ag 43%, Cd 28%, Se 17%"}, {"frequency_cm-1": 38, "symmetry": "A", "area_percent_of_strongest": null, "kinetic_energy_and_motion": "Ag 75%"}, {"frequency_cm-1": 54, "symmetry": "B", "area_percent_of_strongest": null, "kinetic_energy_and_motion": "Ag 71%"}, {"frequency_cm-1": 56, "symmetry": "A", "area_percent_of_strongest": null, "kinetic_energy_and_motion": "Ag 72%"}, {"frequency_cm-1": 61, "symmetry": "B", "area_percent_of_strongest": null, "kinetic_energy_and_motion": "Cd 53%, Sn 29%"}, {"frequency_cm-1": 105, "symmetry": "B", "area_percent_of_strongest": null, "kinetic_energy_and_motion": "Ag 51%, Se 21%"}, {"frequency_cm-1": 119, "symmetry": "A", "area_percent_of_strongest": null, "kinetic_energy_and_motion": "Cd 32%, Ag 30%, Sn 21%"}, {"frequency_cm-1": 131, "symmetry": "B", "area_percent_of_strongest": null, "kinetic_energy_and_motion": "Ag 40%, Cd 26%, Sn 21%"}, {"frequency_cm-1": 149, "symmetry": "A", "area_percent_of_strongest": null, "kinetic_energy_and_motion": "Se 70%, Ag 20%"}, {"frequency_cm-1": 149, "symmetry": "B", "area_percent_of_strongest": null, "kinetic_energy_and_motion": "Se 72%, Ag 19%"}, {"frequency_cm-1": 168, "symmetry": "A", "area_percent_of_strongest": null, "kinetic_energy_and_motion": "Se 81%, Cd 16%"}, {"frequency_cm-1": 176, "symmetry": "B", "area_percent_of_strongest": null, "kinetic_energy_and_motion": "Se 61%, Cd 30%"}, {"frequency_cm-1": 209, "symmetry": "A", "area_percent_of_strongest": null, "kinetic_energy_and_motion": "Se 74%, Sn 23%"}, {"frequency_cm-1": 215, "symmetry": "B", "area_percent_of_strongest": null, "kinetic_energy_and_motion": "S 85%; stretches Ag–S"}, {"frequency_cm-1": 231, "symmetry": "B", "area_percent_of_strongest": null, "kinetic_energy_and_motion": "Se 52%, Sn 41%"}, {"frequency_cm-1": 246, "symmetry": "A", "area_percent_of_strongest": null, "kinetic_energy_and_motion": "S 80%; stretches Ag–S"}, {"frequency_cm-1": 259, "symmetry": "B", "area_percent_of_strongest": null, "kinetic_energy_and_motion": "S 85%"}, {"frequency_cm-1": 264, "symmetry": "A", "area_percent_of_strongest": null, "kinetic_energy_and_motion": "S 94%"}, {"frequency_cm-1": 322, "symmetry": "A", "area_percent_of_strongest": null, "kinetic_energy_and_motion": "S 89%; stretches Sn–S"}, {"frequency_cm-1": 332, "symmetry": "B", "area_percent_of_strongest": null, "kinetic_energy_and_motion": "S 80%, Sn 19%; stretches Sn–S"}], "optical_modes_by_where_symmetry_allows_them": {"Raman and infrared": "10A + 11B"}, "mean_electronic_permittivity": 7.97}, "structure": {"cell": {"a": 13.42, "b": 5.813, "c": 5.84, "beta": 115.35}, "sites": [["Ag", "4c", 0.2498, 0, 0.2867], ["Cd", "2a", 0, 0.5089, 0], ["Sn", "2b", 0, 0.0143, 0.5], ["Se", "4c", 0.1295, 0.7674, 0.867], ["S", "4c", 0.1168, 0.2491, 0.372]], "relaxed_in": "r²SCAN+rVV10", "starting_structure": "a calculated one from the Open Quantum Materials Database"}, "ground_state": {"method": "r²SCAN+rVV10", "program": "dft", "energy_above_hull_meV_per_atom": 20, "magnetic_order": "none"}, "notes_on_the_results": {"notes": ["In r²SCAN+rVV10 the least direct gap is only 0.40 eV, under our limit of 0.7 eV, below which a response of third order depends strongly on the gap, and may not be converged. So the lines' areas are unsettled, and nothing that rests on them counts as a value.", "Its lines under 50 cm⁻¹ aren't counted among the strongest, in the shares or in the efficiencies. They lie close to the laser's own line, and their areas go nearly as the inverse square of an unsure frequency. As calculated, and in percent of the strongest line above 50 cm⁻¹, those areas are 24 at 26, 4 at 26 and 13 at 38 cm⁻¹.", "By the unsettled areas, the line of largest area above 50 cm⁻¹, at 209 cm⁻¹ and of symmetry A, has an efficiency of 18806 × 10⁻⁹ per cm and steradian, and 34% of the area of all the transverse lines above 50 cm⁻¹. Together, they have 55307 × 10⁻⁹ per cm and steradian.", "The line at 322 cm⁻¹ is 70% as strong as the strongest, so the calculation's error could make them change places.", "In the vibration at 209 cm⁻¹, with the largest move of an atom taken as 0.1 Å, the first-order changes of length include +0.01 to +0.02 Å for Ag–S (2.50 to 2.51 Å long), −0.14 Å for Sn–Se (2.55 Å long), +0.02 Å for Cd–Se (2.65 Å long) and +0.03 to +0.05 Å for Ag–Se (2.66 Å long).", "With a least direct gap of only 0.40 eV in r²SCAN+rVV10, the Raman strengths are rough, and in our test a gap of 1.2 eV gave ZnO the wrong strongest line. They grow fast as a gap narrows, so any error in the gap shows in them, and a laser of 2.33 eV that is near the real gap, or above it, gives other strengths, by resonance.", "Polar modes are given at their transverse frequencies, with only the Raman area that is scattered within about 15 cm⁻¹ of those. Their longitudinal and oblique waves scatter at other frequencies, up to 349 cm⁻¹, and are left out of the lines, the total and the shares."]}, "run_times": {"this_property": ["r²SCAN+rVV10 finite-difference Γ-point phonons with their ground state (8 atoms, 200 k-points): 5.4 min on 16 vCPUs (AMD EPYC).", "r²SCAN DFPT permittivity and Born charges with their ground state (8 atoms, 200 k-points, further k-points of its own for the field's response): 8 s on one H100 GPU.", "r²SCAN DFPT Raman tensors and χ⁽²⁾ with their ground state (8 atoms, 4×4×4 k-mesh, 9×9×9 k-mesh for the density and further k-points of its own for the field's response): 31 min on 16 vCPUs (AMD EPYC).", "Together these used 9.7 vCPU-hours and 8 s of an H100."]}}